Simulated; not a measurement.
{"step": "AlBr* → Al* + Br*", "face": "Al₃Ti(110)", "about": "Part of a network of reactions for the thermal atomic layer deposition of Al3Ti on itself. The slab was cut from the crystal at rev-vdW-DF2's lattice (a = 3.833, c = 8.610 Å), and is 8.1 Å thick, with its lowest 57% of atoms held and Al outermost. In rev-vdW-DF2 it had the lowest surface energy of 23 endings of 9 low-index faces that aren't polar, each in its smallest cell, at chemical potentials midway between those of the film's equilibria with its two neighbouring solids. In rev-vdW-DF2's tests of this slab with Cl, CO and an adatom, a finer k-mesh than the energies' moved an energy of adsorption by up to 0.03 eV (1.9%), a wider cell (where the site was the same) by 0.007 eV (0.5%), and more held layers by 0.07 eV (4.5%), where the percentages are of those energies' mean size.", "method": "Plane-wave PAW DFT in our DFT code. rev-vdW-DF2 made the structures and vibrations, from starts that learned potentials proposed, and r²SCAN+rVV10, optB88-vdW and RPBE are single points on those structures. optB88-vdW is close kin to rev-vdW-DF2, so their agreement shows little, and RPBE has no dispersion, so it binds large fragments too weakly. A star marks what is adsorbed. Each fragment is alone in its cell on a clean face, where a film that grows is crowded and rough. Energies are electronic, with no zero-point energy unless they say so. The slab is Al66Ti18, with its lowest 48 atoms held, in a cell of 1.40 nm² by 25 Å, with a dipole correction. Its k-mesh is 2×2 shifted for structures and 3×3 shifted for energies, which are extrapolated from a Gaussian smearing of 0.2 eV. Each energy had a search for lower electronic states. rev-vdW-DF2's also tested for a magnet, and the other methods have spin only where it found one. Wavenumbers are with the slab held still, so by the reduced mass the stretch of a bond to one of its atoms is too low, by up to about half where that atom is much the lighter. Reactants and products are each at their lowest found, and apart, from runs that aren't among those timed here. Free molecules and solids were relaxed in rev-vdW-DF2 too, in cells and meshes of their own, and each method has one cutoff for them and the slab. Atoms count as bonded within 1.22 times the sum of their covalent radii plus 0.1 Å, and hollows of different stacking aren't told apart.", "search": "The learned potential PET-MAD began 18 scans and 40 guesses with the bonds half made, and refined the lowest, which it also tried at 24 other places. Another learned potential climbed from 32 copies of the lowest tops. DFT tried 4 of the lowest paths, and a lower one may exist. Moves between sites and conformers are taken to be faster than the step. One calculator jumped between all these structures, which is the likely cause of any warning on its trajectory's energy.", "known_errors": ["Against 15 barriers of small molecules on Ru, Rh, Ir and NiAl, derived from measurements (three are those of functionals that match molecular beams, one of them RPBE), the mean absolute error was 0.41 eV (46% of the mean size) in rev-vdW-DF2, 0.50 (55%) in r²SCAN+rVV10, 0.35 (39%) in optB88-vdW and 0.16 (18%) in RPBE. On average rev-vdW-DF2 put the 7 from the gas 0.56 eV (77%) too low, the 5 splittings on the surface 0.29 eV (31%) too low and the 3 recombinations 0.28 eV (22%) too high. In rev-vdW-DF2, 29 differences between them of over 0.2 eV (0.87 on average) were 58% off, and 86% had the right sign. So rev-vdW-DF2 missed our pass mark (0.2 eV and 25%, with differences under 50% off and 85% right in sign). RPBE met it. Trends between faces are barely tested. No measured case had a halogen, a precursor or a large ligand, or was on Mo or a silicide.", "In all 26 whole reactions that were checked against tabulated enthalpies (of metal halides, carbonyls and RuO₄), all four methods put the way from the gaseous precursor to the film too far uphill, by a mean 1.6 to 1.9 eV a molecule (47% to 57% of the mean size). Their spread doesn't show this error, and how it's shared among the steps is unknown.", "A random 162 steps were searched again on PET-MAD alone, about three times as hard and from another seed. In rev-vdW-DF2 its top was over 0.1 eV lower (about 14% of a typical barrier) in 24, and that much higher in 11. Only 10 of the lower ones were converged saddles that lead to the products, and those were at most 0.5 eV lower.", "As a test of the program alone, VASP made r²SCAN+rVV10 single points on the same structures for 1099 steps of smaller fragments without spin. Its barriers differed from our DFT code's by a mean 0.004 eV (0.6% of their mean size), and by at most 0.03."], "outcome": "The top is a saddle that was converged on DFT's forces, with a negative curvature along its mode. DFT relaxations from its two sides gave the structures before and after it. Those could stop at 0.05 eV/Å, so either may be a shelf and no true minimum.", "top_above_the_reactants_eV": {"rev-vdW-DF2": 0.61, "r²SCAN+rVV10": 0.75, "optB88-vdW": 0.61, "RPBE": 0.66, "range": "0.14 eV, 21% of their mean size (0.14 eV without RPBE)"}, "top_above_the_free_molecule_eV": {"rev-vdW-DF2": -1.5, "r²SCAN+rVV10": -1.8, "optB88-vdW": -1.41, "RPBE": -1.14, "range": "0.66 eV, 45% of their mean size (0.39 eV without RPBE)", "signs": "agree"}, "reaction_energy_eV": {"rev-vdW-DF2": 0.22, "r²SCAN+rVV10": 0.28, "optB88-vdW": 0.22, "RPBE": 0.27, "range": "0.06 eV, 24% of their mean size (0.06 eV without RPBE)", "signs": "agree"}, "rates": {"about": "By transition-state theory, at kT/h over the highest in free energy of the top and the two sides, with no tunnelling, diffusion or count of equivalent paths. Where two fragments meet, a constant is per site, and is to be multiplied by both coverages. The adsorbate's atoms vibrate harmonically on a rigid slab, with imaginary modes and those under 50 cm⁻¹ raised to that, which understates the entropy of what is loosely bound.", "°C": [200, 300, 400], "forward": {"rev-vdW-DF2_zero_point_change_to_the_top_eV": -0.02, "rev-vdW-DF2_prefactor_over_the_top_at_300_°C_per_s": "2.3e+12", "log10_rate_constant_per_s": {"rev-vdW-DF2": [6.0, 7.2, 7.9], "r²SCAN+rVV10": [4.5, 5.9, 6.9], "optB88-vdW": [6.1, 7.2, 8.0], "RPBE": [5.5, 6.7, 7.6], "range": [1.6, 1.3, 1.1], "range_without_RPBE": [1.6, 1.3, 1.1]}}, "backward": {"rev-vdW-DF2_zero_point_change_to_the_top_eV": -0.01, "rev-vdW-DF2_prefactor_over_the_top_at_300_°C_per_s": "2.3e+12", "log10_rate_constant_per_s": {"rev-vdW-DF2": [8.3, 9.0, 9.5], "r²SCAN+rVV10": [7.4, 8.3, 8.9], "optB88-vdW": [8.3, 9.0, 9.5], "RPBE": [8.3, 9.0, 9.5], "range": [0.9, 0.7, 0.6], "range_without_RPBE": [0.9, 0.7, 0.6]}}, "from_the_gas": {"about": "Of an ideal gas that is trapped at every collision, and then either leaves or takes this step, on 15 sites a nm².", "collisions_per_site_and_s_at_10_Pa": [7800.0, 7100.0, 6500.0], "log10_chance_per_collision": {"rev-vdW-DF2": [0.0, 0.0, 0.0], "r²SCAN+rVV10": [0.0, 0.0, 0.0], "optB88-vdW": [0.0, 0.0, 0.0], "RPBE": [0.0, 0.0, 0.0], "range": [0.0, 0.0, 0.0], "range_without_RPBE": [0.0, 0.0, 0.0]}}}, "in_rev-vdW-DF2": {"apart": {"AlBr*": "Al to 4 Al and 1 Ti", "Al*": "Al to 5 Al", "Br*": "Br to 2 Al"}, "along_the_path": {"before": {"eV_against_the_top_on_the_structures_mesh": -0.38, "parting_Al1–Br2_Å": 2.3, "bonded": "Al to 5 Al and 1 Ti"}, "top": {"eV_against_the_top_on_the_structures_mesh": 0.0, "parting_Al1–Br2_Å": 2.91, "bonded": "Al to 5 Al; Br to 1 Al"}, "after": {"eV_against_the_top_on_the_structures_mesh": -0.32, "parting_Al1–Br2_Å": 4.0, "bonded": "Al to 5 Al; Br to 2 Al"}}, "at_the_top": {"bonds_to_the_slab_Å": {"Al1–Al(s)": [2.65, 2.79, 2.8, 2.84, 2.91], "Br2–Al(s)": [2.49]}, "own_bonds_Å": {"Al1–Br2": 2.91}, "bader_charge_e": -0.56, "bader_charges_e": {"Al1": 0.21, "Br2": -0.77}, "work_function_eV": {"clean": 4.3, "with_it": 4.6}, "largest_move_of_a_slab_atom_Å": 0.23, "wavenumbers_cm-1": "42i 31 85 138 183 194", "structure_Å": "Al1 0.00 0.00 1.32; Br2 -1.79 -1.89 2.60; Al(s) -0.13 -0.03 -1.33; Al(s) 1.21 -2.17 0.03; Al(s) -1.46 2.10 0.07; Al(s) -1.48 -2.22 0.16; Al(s) 1.23 2.15 0.03"}}, "notes": ["No barrier was sought between the gas and its adsorbed state."], "run_times": ["a search for a fragment's poses with the learned potential PET-MAD (86 atoms): 139 s on 16 vCPUs (Intel Xeon).", "a search for a step's saddles with the learned potential PET-MAD (86 atoms): 368 s on 16 vCPUs (AMD EPYC).", "rev-vdW-DF2 search for a saddle and its ends in our DFT code, with the learned potential PET-MAD choosing the steps, 2 runs (86 atoms): 658 to 1,210 s each on 16 vCPUs (Intel Xeon).", "rev-vdW-DF2 relaxation of a slab in our DFT code (84 atoms): 22 s on 16 vCPUs (AMD EPYC).", "rev-vdW-DF2 single point on a slab in our DFT code, with a search for lower electronic states, 3 runs (84 to 86 atoms): 16 to 298 s each on 16 vCPUs (AMD EPYC).", "r²SCAN+rVV10 single point on a slab in our DFT code, with a search for lower electronic states, 2 runs (84 to 86 atoms): 87 to 158 s each on 16 vCPUs (AMD EPYC, Intel Xeon).", "optB88-vdW single point on a slab in our DFT code, with a search for lower electronic states, 2 runs (84 to 86 atoms): 23 to 30 s each on 16 vCPUs (AMD EPYC).", "RPBE single point on a slab in our DFT code, with a search for lower electronic states, 2 runs (84 to 86 atoms): 21 to 25 s each on 16 vCPUs (AMD EPYC).", "searches for saddles and their ends with a learned potential, and not DFT (86 atoms): 33 s on one shared H100.", "rev-vdW-DF2 force constants of an adsorbate by finite differences in our DFT code (86 atoms): 139 s on 16 vCPUs (AMD EPYC)."]}